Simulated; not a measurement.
{"property": "binding of a point defect to a dislocation", "host": "Si", "host_structure": "diamond-cubic", "dislocation": "perfect screw dislocation", "burgers_vector": "1/2⟨110⟩, 3.85 Å long", "line": "⟨110⟩", "form": "glide set, reconstructed with a double period, which in r²SCAN lies 0.08 eV/Å above the lowest form found", "defect": "Te in place of Si", "series": ["Substitutes for Si, and its vacancy, at the perfect screw dislocation (glide set) in Si, by defect", "Te in place of Si at the dislocations of Si, by dislocation", "Substitutional Te at the perfect screw dislocation (glide set) in diamond-cubic elements, by host"], "definition": "The defect's energy in the perfect crystal less that at its best place found at the core, each over the same cell without it, so that a positive value means attraction. The defect is defined by the atoms added and removed, and may take any shape. The main value has the Fermi level at the middle of each method's own gap, and on each side the charge that HSE06 makes stable there, among those found. The cores' own bands keep their filling.", "cell": "A periodic cell of 576 atoms, 15.4 Å long along the line, has two straight dislocations of opposite sign. Each lies 19 Å from the nearest other, and the cell was strained to cancel its mean stress, except along the line. They were begun undissociated, and the cell is too small for widely split partials. One dislocation takes the defect.", "method": "Plane-wave PAW DFT in our DFT code, at 0 K, with no vibrations or spin–orbit coupling. Every run has a cutoff of 330 eV (the middle of its fade, and below the program's default for many elements) and Gaussian smearing of 0.01 eV. r²SCAN relaxed the structures, at its own lattice. The values in HSE06 and a dielectric-dependent r²SCAN hybrid (8.5% exact exchange, which is 1/ε∞ in r²SCAN) are single points on those. Each supercell's energy follows our DFT code's search for lower electronic states, magnetic ones included. The reference is a perfect supercell of 576 atoms with the same length along the line. Forces are under 0.02 eV/Å, at the k-point (¼, ¼, ¼). Charged cells have Kumagai and Oba's correction, with r²SCAN's static permittivity (a mean of 11.7), and the two cells are aligned by the potential at the atoms farthest from the cores. A charge counts only where our own test finds its carriers bound to the defect, and not spread through the cell or along a core. A carrier that only a hybrid's own relaxation would trap is missed.", "search": "At the core the learned potential PET-MAD made 63 relaxations, from unlike sites and from random leaps. At each charge of the main search another learned potential relaxed 43 starts. DFT relaxed 15 structures: the lowest of those and some sites picked for their strain or bonding, and at other charges its own lowest. The perfect crystal was searched likewise, with 6 in DFT.", "known_errors": "This kind of calculation missed its small check against measurements. In Si, r²SCAN binds neutral O 44% and neutral B 90% more strongly than measured, and neutral Au 53% more weakly, though measurements average over sites. A weaker check of sites, mostly against images of nitride alloys, passed with 9 of 10: in eight cases in GaN, AlN and diamond (four from one experiment) r²SCAN puts the solute on the observed side of the core, as its size alone would, and in GaN it picks the dislocation that gathers more Al, but not the one that gathers more Mg. Binding energies in other hosts, and the charge levels, are unchecked. In 15 repeats, a cell with 1.8 times the atoms changed r²SCAN's binding by 0.025 eV (3%) on average, and by up to 0.08 eV (20%) for a charged dopant in GaAs. In 5, a longer line changed it by 0.016 eV (1%) on average. In 29 random cases, two searches from different seeds, one twice as wide and neither with exchanges of atoms, gave main values within 0.05 eV in 25. For a vacancy and an interstitial in SiC they differed by 0.6 and 0.7 eV (19 and 66%). In 6 cases the energy at some charge differed by over 0.1 eV, so the other charges and the levels are less sure. On 67 bindings in 14 semiconductors, r²SCAN in VASP differed by 0.024 eV (2%) on average, and at most by 0.18 eV (43%), for Cu in InP. That leaves out five in which VASP ended in another spin state, and those in which it gave no value. In 58 tests of r²SCAN, PBEsol and RPBE on small cells, these settings gave forces within 0.5% of those at 600 eV with the default cores.", "charge": {"at_the_core": 1, "in_the_perfect_crystal": 2}, "binding_energy_eV": {"r²SCAN": 0.91, "HSE06": 0.79, "dielectric-dependent r²SCAN hybrid": 0.91}, "agreement": "All find attraction. They span 0.12 eV, or 14% of their mean size.", "by_charge": {"+2": {"r²SCAN at the core": "4 Si at 2.56–3.15 Å, 0.0 μB", "r²SCAN in the perfect crystal": "4 Si at 2.63 Å, 0.0 μB", "binding_eV": {"r²SCAN": 0.51, "HSE06": 0.44}}, "+1": {"r²SCAN at the core": "4 Si at 2.53–3.16 Å, 1.0 μB", "r²SCAN in the perfect crystal": "4 Si at 2.65–2.66 Å, 1.0 μB", "binding_eV": {"r²SCAN": 0.94, "HSE06": 0.98}}, "0": {"r²SCAN at the core": "4 Si at 2.54–2.85 Å, 0.0 μB", "r²SCAN in the perfect crystal": "4 Si at 2.67 Å, 0.0 μB", "binding_eV": {"r²SCAN": 1.28, "HSE06": 1.36}}, "−2": {"r²SCAN at the core": "not calculated", "r²SCAN in the perfect crystal": "leaves electrons in a band"}}, "charge_levels": {"about": "Transitions between the charges that count, in eV above the perfect crystal's valence edge, so with no shallow, hydrogen-like ones. HSE06 has only the charges that r²SCAN makes stable in or near its gap, at the core or in the crystal. The core's are given only within the window in which the clean core stays neutral, as judged by the clean array's bands and by opening a bond to trap two carriers.", "r²SCAN": {"crystal's_gap": 0.77, "in_the_perfect_crystal": {"+2/+1": 0.42, "+1/0": 0.67}, "window": [0.21, 0.57], "at_the_core": {"+1/0": 0.33}, "binding_eV_with_the_Fermi_level_at_the_window's_ends": [0.73, 1.18]}, "HSE06": {"crystal's_gap": 1.15, "in_the_perfect_crystal": {"+2/+1": 0.76, "+1/0": 1.02}, "window": [0.22, 0.95], "at_the_core": {"+1/0": 0.65}, "binding_eV_with_the_Fermi_level_at_the_window's_ends": [0.44, 1.28]}}, "by_place": {"about": "r²SCAN's binding at each unlike place that it relaxed, with the charge 0 there and in the perfect crystal. It leaves out 1 where the defect didn't hold that charge or the other dislocation changed, which may be lower.", "columns": ["x from the core's middle (Å)", "y", "the clean site's volume (% over the crystal's)", "nearest atoms", "binding (eV)"], "rows": [[2.8, 2.6, 1.9, "4 Si at 2.54–2.85 Å", 1.28], [1.4, 3.5, 1.9, "4 Si at 2.54–2.87 Å", 1.24], [2.7, 2.6, 2.0, "4 Si at 2.55–2.89 Å", 1.22], [0.6, -0.6, 4.5, "4 Si at 2.55–2.94 Å", 1.15], [0.7, -0.4, 4.7, "4 Si at 2.55–2.95 Å", 1.14], [0.6, -2.9, 4.9, "4 Si at 2.62–2.76 Å", 1.14], [-4.1, 0.6, -3.7, "4 Si at 2.56–2.73 Å", 0.76]]}, "structures_in_r²SCAN": {"about": "Of the main states. Atoms are given in Å from the guest, with z along the line, and at the core y normal to {111}. The crystal's nearest neighbours are 2.36 Å apart. A Löwdin charge depends on its basis, and suits only a comparison of the two places.", "clean_core": {"period_ang": 7.7, "in_7.70_ang_of_line": {"rings_of_3_4_5_or_7_atoms": {"5": 4, "7": 8}, "atoms_without_their_four_usual_neighbours": {}}, "shortest_and_longest_bonds_ang": {"Si–Si": [2.29, 2.52]}, "least_and_greatest_bond_angle_deg": [92, 126]}, "at_the_core": {"ang_from_the_core's_middle": 0.9, "clean_site's_Voronoi_volume_percent_over_the_crystal's": 4.5, "clean_site's_neighbours": {"Si": 4}, "electron's_potential_energy_at_the_clean_site_over_the_far_atoms'_eV": -0.15, "nearest_atoms": "4 Si at 2.53–3.16 Å", "ang_off_its_site": 0.15, "host_atoms_that_moved_over_0.3_bonds": 0, "Lowdin_charge_e": 0.34, "moment_added_to_the_cell_muB": 1.0, "guest's_Hirshfeld_moment_muB": 0.06, "charge_correction_eV": 0.06, "atoms": ["Te 0.00 0.00 0.00", "Si -1.61 1.20 -1.54", "Si 2.37 0.98 -0.21", "Si 0.00 -2.43 -0.97", "Si 0.24 -0.03 3.15", "Si 1.18 -3.12 1.01", "Si -3.51 0.23 -0.43", "Si 0.02 -2.32 2.87", "Si 3.40 0.11 1.68", "Si -1.34 3.45 -1.02", "Si 2.05 3.29 0.32", "Si 3.25 0.10 -2.28", "Si -3.38 -2.09 0.26", "Si -2.25 -2.95 -1.54"]}, "in_the_perfect_crystal": {"nearest_atoms": "4 Si at 2.63 Å", "ang_off_its_site": 0.0, "host_atoms_that_moved_over_0.3_bonds": 0, "Lowdin_charge_e": 0.43, "moment_added_to_the_cell_muB": 0.0, "charge_correction_eV": 0.26, "atoms": ["Te 0.00 0.00 0.00", "Si 1.24 -0.88 2.14", "Si 1.24 -0.88 -2.14", "Si 0.00 2.63 0.00", "Si -2.48 -0.88 0.00", "Si -0.02 0.02 -3.91", "Si -0.02 0.02 3.91", "Si 3.40 0.02 -1.93", "Si 3.40 0.02 1.93", "Si 2.28 3.18 0.00", "Si -3.38 0.02 1.97", "Si -3.38 0.02 -1.97", "Si -1.14 3.18 -1.97", "Si 1.12 -3.21 1.93", "Si 1.12 -3.21 -1.93", "Si -1.14 3.18 1.97", "Si -2.24 -3.21 0.00"]}}, "run_times": ["r²SCAN relaxation of the host alone in the dipole's cell, with a search for lower electronic states, in our DFT code (576 atoms): 301 s on 32 vCPUs (AMD EPYC).", "a search of a defect's sites and shapes, with the learned potential PET-MAD, 2 runs (576 atoms): 166 to 189 s each on 16 vCPUs (AMD EPYC, Intel Xeon).", "r²SCAN relaxation of the defect in the dipole's cell, with a search for lower electronic states, in our DFT code, 15 runs (576 atoms): 29 to 62 s each on one H100.", "relaxations with a learned potential, and not DFT, 8 runs (576 atoms): 3 to 19 s each on one shared H100.", "HSE06 single point of the defect in the dipole's cell, with a search for lower electronic states, in our DFT code, 4 runs (576 atoms): 51 to 55 s each on one H100.", "HSE06 single point of the host alone in the dipole's cell, with a search for lower electronic states, in our DFT code (576 atoms): 44 s on one H200.", "r²SCAN relaxation of carriers that the clean core traps, in the dipole's cell, with a search for lower electronic states, in our DFT code, 2 runs (576 atoms): 362 to 719 s each on 32 vCPUs (AMD EPYC).", "dielectric-dependent r²SCAN hybrid single point of the defect in the dipole's cell, with a search for lower electronic states, in our DFT code (576 atoms): 71 s on one H100.", "dielectric-dependent r²SCAN hybrid single point of the host alone in the dipole's cell, with a search for lower electronic states, in our DFT code (576 atoms): 59 s on one H200.", "r²SCAN relaxation of the host alone in the perfect supercell, with a search for lower electronic states, in our DFT code (576 atoms): 321 s on 32 vCPUs (AMD EPYC).", "r²SCAN relaxation of the defect in the perfect supercell, with a search for lower electronic states, in our DFT code, 6 runs (576 atoms): 28 to 78 s each on one H100.", "HSE06 single point of the defect in the perfect supercell, with a search for lower electronic states, in our DFT code, 3 runs (576 atoms): 50 to 53 s each on one H100.", "HSE06 single point of the host alone in the perfect supercell, with a search for lower electronic states, in our DFT code (576 atoms): 47 s on one H100.", "dielectric-dependent r²SCAN hybrid single point of the defect in the perfect supercell, with a search for lower electronic states, in our DFT code (576 atoms): 67 s on one H100.", "dielectric-dependent r²SCAN hybrid single point of the host alone in the perfect supercell, with a search for lower electronic states, in our DFT code (576 atoms): 56 s on one H200."]}